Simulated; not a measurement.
{"formula": "CdInPS", "space_group": "R3m", "property": "effective masses", "method": {"name": "r²SCAN+rVV10 without spin–orbit coupling or phonons, as the bare bands' conductivity masses, averaged over each edge's carriers at 300 K", "program": "The DFT code and BoltzTraP2 26.3.1", "known_error": "In our tests against HSE06 with spin–orbit coupling, r²SCAN's mean masses were 8% off for the electrons of 12 semiconductors and 13% off for the holes of nine, which were mostly too light."}, "notes": ["A carrier's mass is the harmonic mean over directions.", "The distance to the next band is the least at one k-point, among the states within 0.1 eV of the edge.", "Spin–orbit coupling on its heavy atoms can change the masses markedly.", "Spin–orbit coupling splits a degenerate valence top, and can make the holes' density-of-states mass lighter.", "The remaining notes are on the crystal's structure and ground state.", "The gap in r²SCAN+rVV10 is typically 20 to 30% too narrow, by our tests."], "values": {"electron_mass_mₑ": 0.12, "electron_masses_by_direction_mₑ": {"in the ab plane": 0.12, "along c": 0.12}, "electron_density_of_states_mass_mₑ": 0.11, "effective_density_of_conduction_states_at_300_K_per_cm3": 9.4e+17, "conduction_bottom_at": "Γ", "distance_to_the_next_conduction_band_eV": 1.15, "hole_mass_mₑ": 0.49, "hole_masses_by_direction_mₑ": {"in the ab plane": 0.36, "along c": 2.0}, "hole_density_of_states_mass_mₑ": 1.2, "effective_density_of_valence_states_at_300_K_per_cm3": 3.1e+19, "valence_top_at": "Γ", "distance_to_the_next_valence_band_eV": 0.0}, "structure": {"cell": {"a": 4.146, "c": 20.379}, "sites": [["Cd", "3a", 0, 0, 0], ["In", "3a", 0, 0, 0.4965], ["P", "3a", 0, 0, 0.1241], ["S", "3a", 0, 0, 0.6206]], "relaxed_in": "r²SCAN+rVV10", "starting_structure": "a calculated one, made by putting other elements into a structure from the Materials Project or the Crystallography Open Database and relaxing it with the learned potential PET-OMat"}, "ground_state": {"method": "r²SCAN+rVV10", "program": "dft", "energy_above_hull_meV_per_atom": 12, "magnetic_order": "none"}, "notes_on_the_results": {"notes": ["Two bands meet at the valence top."]}, "run_times": {"this_property": ["r²SCAN+rVV10 single point with band energies, 6 runs (4 atoms, 108 k-points): from 11 s (bands at 58 k-points) to 26 s (bands at 320 k-points) on 4 vCPUs, summing to 2.0 min.", "BoltzTraP2, band interpolation and Boltzmann transport (4 atoms, 4 bands, 625 irreducible k-points): 27 s on 4 vCPUs (Intel Xeon).", "Together these used 9.7 vCPU-minutes."]}}